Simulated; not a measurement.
{"material": "amorphous B₀.₈Al₀.₂O₁.₅ on GaN", "family": "amorphous insulators on GaN and silicon carbide", "design": {"channel": "GaN", "host": "B", "guest": "Al", "share": 0.2, "nitrogen": 0}, "what": "one periodic stack of amorphous B₀.₈Al₀.₂O₁.₅ and GaN(0001), with two interfaces", "formula": "Al11Ga120B43H18N120O90", "method": "Quenched from the melt with the learned potential PET-MAD, and partly relaxed in r²SCAN with the channel's inner planes held. The barriers use this stack's line-up, HSE06 edges for the channel, and dielectric-dependent PBE0 edges for the vibrating glass. The channel is two mirrored halves, whose backs are capped with hydrogen and face each other across a gap.", "check_against_measurements": {"summary": "Barriers for holes were compared with 18 photoemission values from three groups, mostly of simple oxides on GaN. A change of insulator within one group's values was 0.63 eV off, against 1.03 eV for predicting no change, but among the metal oxides alone it was hardly better than predicting no change. Barriers for electrons failed the same check (1.6 eV off, no better than no change), and oxynitrides, the interface's own dipole and the other properties are unchecked.", "properties": {"barrier for holes": {"bar": "missed, with an error in a change of 0.63 eV, where 0.5 was allowed and predicting no change gives 1.03", "least_change_taken_as_resolved": "0.65 eV"}}, "failed": {"barrier for electrons": "an error in a change of 1.63 eV, against a bar of 0.50 and 1.60 for predicting no change"}}, "known_limit": "Against 12 measured cases on GaN and SiC, ten of this method's conduction edges were within about 0.8 eV, as often high as low. MgO's was about 3 eV too low, and that of an oxide of Al and Ti 1.5 eV too high. So a change in the barrier for electrons between insulators was no better than predicting none.", "caveats": ["By our own rule, a cell is partly crystallised if its cations' strongest Bragg peak is over half a perfect crystal's. Glassy ones have 0.15 to 0.4 of it, and some lie between.", "The hybrid's gaps of these glasses can miss those of real films by about 2 eV either way. Silica's is 9.9 eV against a measured 8.9 (Afanas'ev and Stesmans, 2000), and MgO's barriers on GaN are 2.3 eV for holes and 0.1 for electrons, against a measured 1.2 and 2.8 (Supardan and colleagues, 2019)."], "quench_ps": 14.1, "partly_crystallised": false, "strongest_bragg_peak_of_the_cations": 0.201, "barriers_ev": {"electrons": 4.032, "holes": 2.131}, "r2scan_gap_at_one_k_point_ev": 1.791, "largest_force_left_ev_angstrom": 0.084, "structure_from_learned_potential": {"lattice_angstrom": [[9.567, 5.524, 0.0], [-9.567, 5.524, 0.0], [0.0, 0.0, 48.919]], "sites_fractional": [["Ga", 0.0005, 0.4984, 0.5716], ["Ga", 0.1719, 0.8292, 0.573], ["Ga", 0.0009, 0.9971, 0.572], ["Ga", 0.1618, 0.3413, 0.5734], ["Ga", 0.3457, 0.6626, 0.5761], ["Ga", 0.321, 0.1577, 0.5739], ["Ga", 0.5016, 0.4966, 0.5691], ["Ga", 0.6658, 0.8256, 0.5727], ["Ga", 0.4935, 0.9955, 0.5746], ["Ga", 0.6576, 0.3293, 0.575], ["Ga", 0.8383, 0.6603, 0.5742], ["Ga", 0.8295, 0.1674, 0.5738], ["N", 0.1746, 0.6618, 0.561], ["N", 0.3313, 0.9996, 0.5594], ["N", 0.1606, 0.1707, 0.5609], ["N", 0.3344, 0.4968, 0.5594], ["N", 0.5032, 0.8336, 0.5606], ["N", 0.4901, 0.323, 0.5601], ["N", 0.6731, 0.6634, 0.559], ["N", 0.8319, 0.998, 0.5619], ["N", 0.6599, 0.1639, 0.5616], ["N", 0.8285, 0.4913, 0.5603], ["N", 0.0026, 0.8295, 0.5604], ["N", 0.9933, 0.3297, 0.559], ["Ga", 0.1688, 0.6663, 0.5209], ["Ga", 0.3335, 0.0003, 0.5204], ["Ga", 0.1666, 0.1682, 0.5207], ["Ga", 0.3327, 0.5001, 0.5201], ["Ga", 0.4998, 0.8334, 0.5209], ["Ga", 0.4987, 0.3308, 0.5203], ["Ga", 0.6685, 0.667, 0.5197], ["Ga", 0.833, 0.0001, 0.5209], ["Ga", 0.6652, 0.1663, 0.5214], ["Ga", 0.832, 0.4985, 0.5206], ["Ga", 0.0004, 0.8322, 0.5206], ["Ga", 0.9991, 0.3326, 0.52], ["N", 0.0, 0.5, 0.5074], ["N", 0.1667, 0.8333, 0.5074], ["N", 0.0, 0.0, 0.5074], ["N", 0.1667, 0.3333, 0.5074], ["N", 0.3333, 0.6667, 0.5074], ["N", 0.3333, 0.1667, 0.5074], ["N", 0.5, 0.5, 0.5074], ["N", 0.6667, 0.8333, 0.5074], ["N", 0.5, 0.0, 0.5074], ["N", 0.6667, 0.3333, 0.5074], ["N", 0.8333, 0.6667, 0.5074], ["N", 0.8333, 0.1667, 0.5074], ["Ga", 0.0, 0.5, 0.4674], ["Ga", 0.1667, 0.8333, 0.4674], ["Ga", 0.0, 0.0, 0.4674], ["Ga", 0.1667, 0.3333, 0.4674], ["Ga", 0.3333, 0.6667, 0.4674], ["Ga", 0.3333, 0.1667, 0.4674], ["Ga", 0.5, 0.5, 0.4674], ["Ga", 0.6667, 0.8333, 0.4674], ["Ga", 0.5, 0.0, 0.4674], ["Ga", 0.6667, 0.3333, 0.4674], ["Ga", 0.8333, 0.6667, 0.4674], ["Ga", 0.8333, 0.1667, 0.4674], ["N", 0.1667, 0.6667, 0.4543], ["N", 0.3333, 1.0, 0.4543], ["N", 0.1667, 0.1667, 0.4543], ["N", 0.3333, 0.5, 0.4543], ["N", 0.5, 0.8333, 0.4543], ["N", 0.5, 0.3333, 0.4543], ["N", 0.6667, 0.6667, 0.4543], ["N", 0.8333, 1.0, 0.4543], ["N", 0.6667, 0.1667, 0.4543], ["N", 0.8333, 0.5, 0.4543], ["N", 0.0, 0.8333, 0.4543], ["N", 1.0, 0.3333, 0.4543], ["Ga", 0.1667, 0.6667, 0.4143], ["Ga", 0.3333, 1.0, 0.4143], ["Ga", 0.1667, 0.1667, 0.4143], ["Ga", 0.3333, 0.5, 0.4143], ["Ga", 0.5, 0.8333, 0.4143], ["Ga", 0.5, 0.3333, 0.4143], ["Ga", 0.6667, 0.6667, 0.4143], ["Ga", 0.8333, 1.0, 0.4143], ["Ga", 0.6667, 0.1667, 0.4143], ["Ga", 0.8333, 0.5, 0.4143], ["Ga", 0.0, 0.8333, 0.4143], ["Ga", 1.0, 0.3333, 0.4143], ["N", 0.0, 0.5, 0.4012], ["N", 0.1667, 0.8333, 0.4012], ["N", 0.0, 0.0, 0.4012], ["N", 0.1667, 0.3333, 0.4012], ["N", 0.3333, 0.6667, 0.4012], ["N", 0.3333, 0.1667, 0.4012], ["N", 0.5, 0.5, 0.4012], ["N", 0.6667, 0.8333, 0.4012], ["N", 0.5, 0.0, 0.4012], ["N", 0.6667, 0.3333, 0.4012], ["N", 0.8333, 0.6667, 0.4012], ["N", 0.8333, 0.1667, 0.4012], ["Ga", 0.0, 0.5, 0.3612], ["Ga", 0.1667, 0.8333, 0.3612], ["Ga", 0.0, 0.0, 0.3612], ["Ga", 0.1667, 0.3333, 0.3612], ["Ga", 0.3333, 0.6667, 0.3612], ["Ga", 0.3333, 0.1667, 0.3612], ["Ga", 0.5, 0.5, 0.3612], ["Ga", 0.6667, 0.8333, 0.3612], ["Ga", 0.5, 0.0, 0.3612], ["Ga", 0.6667, 0.3333, 0.3612], ["Ga", 0.8333, 0.6667, 0.3612], ["Ga", 0.8333, 0.1667, 0.3612], ["N", 0.1667, 0.6667, 0.3481], ["N", 0.3333, 1.0, 0.3481], ["N", 0.1667, 0.1667, 0.3481], ["N", 0.3333, 0.5, 0.3481], ["N", 0.5, 0.8333, 0.3481], ["N", 0.5, 0.3333, 0.3481], ["N", 0.6667, 0.6667, 0.3481], ["N", 0.8333, 1.0, 0.3481], ["N", 0.6667, 0.1667, 0.3481], ["N", 0.8333, 0.5, 0.3481], ["N", 0.0, 0.8333, 0.3481], ["N", 1.0, 0.3333, 0.3481], ["H", 0.3333, 1.0, 0.3273], ["H", 0.1667, 0.1667, 0.3273], ["H", 0.3333, 0.5, 0.3273], ["H", 0.5, 0.8333, 0.3273], ["H", 0.6667, 0.6667, 0.3273], ["H", 0.6667, 0.1667, 0.3273], ["H", 0.8333, 0.5, 0.3273], ["H", 0.0, 0.8333, 0.3273], ["H", 1.0, 0.3333, 0.3273], ["Ga", 0.0004, 0.5063, 0.002], ["Ga", 0.1608, 0.8317, 0.0024], ["Ga", 0.0042, 0.9961, 0.9994], ["Ga", 0.1637, 0.3338, 0.0033], ["Ga", 0.3326, 0.6653, 0.0002], ["Ga", 0.3373, 0.1713, 0.999], ["Ga", 0.4958, 0.4985, 0.9982], ["Ga", 0.6651, 0.8402, 0.9994], ["Ga", 0.5037, 0.0054, 0.0], ["Ga", 0.6702, 0.3368, 0.0026], ["Ga", 0.8256, 0.6597, 0.001], ["Ga", 0.8395, 0.1702, 0.001], ["N", 0.1708, 0.6709, 0.0139], ["N", 0.3325, 0.0007, 0.0118], ["N", 0.1688, 0.1668, 0.0127], ["N", 0.3321, 0.5007, 0.0137], ["N", 0.4958, 0.8351, 0.0128], ["N", 0.5017, 0.3358, 0.0133], ["N", 0.6602, 0.6694, 0.0118], ["N", 0.8389, 0.0012, 0.0124], ["N", 0.6702, 0.1678, 0.0134], ["N", 0.8342, 0.5002, 0.0153], ["N", 0.9931, 0.8272, 0.0141], ["N", 0.0006, 0.3397, 0.0146], ["Ga", 0.1679, 0.6671, 0.0536], ["Ga", 0.3339, 0.0006, 0.0527], ["Ga", 0.1672, 0.166, 0.053], ["Ga", 0.3342, 0.5007, 0.0533], ["Ga", 0.4993, 0.8334, 0.0529], ["Ga", 0.4999, 0.3341, 0.053], ["Ga", 0.6651, 0.6668, 0.0523], ["Ga", 0.8343, 0.9997, 0.0527], ["Ga", 0.6673, 0.1668, 0.0534], ["Ga", 0.8337, 0.5003, 0.0542], ["Ga", 0.9984, 0.8323, 0.0536], ["Ga", 0.9998, 0.3343, 0.0539], ["N", 0.0, 0.5, 0.0662], ["N", 0.1667, 0.8333, 0.0662], ["N", 0.0, 0.0, 0.0662], ["N", 0.1667, 0.3333, 0.0662], ["N", 0.3333, 0.6667, 0.0662], ["N", 0.3333, 0.1667, 0.0662], ["N", 0.5, 0.5, 0.0662], ["N", 0.6667, 0.8333, 0.0662], ["N", 0.5, 0.0, 0.0662], ["N", 0.6667, 0.3333, 0.0662], ["N", 0.8333, 0.6667, 0.0662], ["N", 0.8333, 0.1667, 0.0662], ["Ga", 0.0, 0.5, 0.1062], ["Ga", 0.1667, 0.8333, 0.1062], ["Ga", 0.0, 0.0, 0.1062], ["Ga", 0.1667, 0.3333, 0.1062], ["Ga", 0.3333, 0.6667, 0.1062], ["Ga", 0.3333, 0.1667, 0.1062], ["Ga", 0.5, 0.5, 0.1062], ["Ga", 0.6667, 0.8333, 0.1062], ["Ga", 0.5, 0.0, 0.1062], ["Ga", 0.6667, 0.3333, 0.1062], ["Ga", 0.8333, 0.6667, 0.1062], ["Ga", 0.8333, 0.1667, 0.1062], ["N", 0.1667, 0.6667, 0.1193], ["N", 0.3333, 1.0, 0.1193], ["N", 0.1667, 0.1667, 0.1193], ["N", 0.3333, 0.5, 0.1193], ["N", 0.5, 0.8333, 0.1193], ["N", 0.5, 0.3333, 0.1193], ["N", 0.6667, 0.6667, 0.1193], ["N", 0.8333, 1.0, 0.1193], ["N", 0.6667, 0.1667, 0.1193], ["N", 0.8333, 0.5, 0.1193], ["N", 0.0, 0.8333, 0.1193], ["N", 1.0, 0.3333, 0.1193], ["Ga", 0.1667, 0.6667, 0.1593], ["Ga", 0.3333, 1.0, 0.1593], ["Ga", 0.1667, 0.1667, 0.1593], ["Ga", 0.3333, 0.5, 0.1593], ["Ga", 0.5, 0.8333, 0.1593], ["Ga", 0.5, 0.3333, 0.1593], ["Ga", 0.6667, 0.6667, 0.1593], ["Ga", 0.8333, 1.0, 0.1593], ["Ga", 0.6667, 0.1667, 0.1593], ["Ga", 0.8333, 0.5, 0.1593], ["Ga", 0.0, 0.8333, 0.1593], ["Ga", 1.0, 0.3333, 0.1593], ["N", 0.0, 0.5, 0.1724], ["N", 0.1667, 0.8333, 0.1724], ["N", 0.0, 0.0, 0.1724], ["N", 0.1667, 0.3333, 0.1724], ["N", 0.3333, 0.6667, 0.1724], ["N", 0.3333, 0.1667, 0.1724], ["N", 0.5, 0.5, 0.1724], ["N", 0.6667, 0.8333, 0.1724], ["N", 0.5, 0.0, 0.1724], ["N", 0.6667, 0.3333, 0.1724], ["N", 0.8333, 0.6667, 0.1724], ["N", 0.8333, 0.1667, 0.1724], ["Ga", 0.0, 0.5, 0.2124], ["Ga", 0.1667, 0.8333, 0.2124], ["Ga", 0.0, 0.0, 0.2124], ["Ga", 0.1667, 0.3333, 0.2124], ["Ga", 0.3333, 0.6667, 0.2124], ["Ga", 0.3333, 0.1667, 0.2124], ["Ga", 0.5, 0.5, 0.2124], ["Ga", 0.6667, 0.8333, 0.2124], ["Ga", 0.5, 0.0, 0.2124], ["Ga", 0.6667, 0.3333, 0.2124], ["Ga", 0.8333, 0.6667, 0.2124], ["Ga", 0.8333, 0.1667, 0.2124], ["N", 0.1667, 0.6667, 0.2255], ["N", 0.3333, 1.0, 0.2255], ["N", 0.1667, 0.1667, 0.2255], ["N", 0.3333, 0.5, 0.2255], ["N", 0.5, 0.8333, 0.2255], ["N", 0.5, 0.3333, 0.2255], ["N", 0.6667, 0.6667, 0.2255], ["N", 0.8333, 1.0, 0.2255], ["N", 0.6667, 0.1667, 0.2255], ["N", 0.8333, 0.5, 0.2255], ["N", 0.0, 0.8333, 0.2255], ["N", 1.0, 0.3333, 0.2255], ["H", 0.3333, 1.0, 0.2463], ["H", 0.1667, 0.1667, 0.2463], ["H", 0.3333, 0.5, 0.2463], ["H", 0.5, 0.8333, 0.2463], ["H", 0.6667, 0.6667, 0.2463], ["H", 0.6667, 0.1667, 0.2463], ["H", 0.8333, 0.5, 0.2463], ["H", 0.0, 0.8333, 0.2463], ["H", 1.0, 0.3333, 0.2463], ["O", 0.7836, 0.6048, 0.9658], ["O", 0.2616, 0.1409, 0.8739], ["O", 0.5043, 0.4006, 0.6481], ["B", 0.7406, 0.5372, 0.7153], ["B", 0.1199, 0.4468, 0.7], ["O", 0.0904, 0.4104, 0.8822], ["B", 0.659, 0.7581, 0.666], ["O", 0.8686, 0.5096, 0.6498], ["O", 0.3974, 0.4737, 0.6818], ["B", 0.3199, 0.5747, 0.7544], ["O", 0.8324, 0.2138, 0.6098], ["O", 0.2066, 0.831, 0.6092], ["O", 0.0318, 0.4794, 0.7826], ["O", 0.8191, 0.6784, 0.7128], ["O", 0.7948, 0.7725, 0.8908], ["O", 0.4001, 0.8018, 0.6964], ["O", 0.1855, 0.6815, 0.9312], ["B", 0.558, 0.4186, 0.6219], ["B", 0.1012, 0.6761, 0.9525], ["B", 0.3677, 0.1532, 0.7648], ["B", 0.8953, 0.2495, 0.7164], ["B", 0.07, 0.4406, 0.6231], ["O", 0.8419, 0.2438, 0.8742], ["O", 0.4409, 0.159, 0.7416], ["O", 0.7887, 0.7906, 0.6602], ["O", 0.7878, 0.1371, 0.7055], ["B", 0.4814, 0.497, 0.6603], ["O", 0.5403, 0.9011, 0.9236], ["B", 0.2566, 0.6158, 0.9389], ["Al", 0.608, 0.2026, 0.9408], ["B", 0.7908, 0.8631, 0.811], ["B", 0.8495, 0.9148, 0.896], ["O", 0.5946, 0.5373, 0.8893], ["B", 0.5333, 0.882, 0.6866], ["O", 0.0053, 0.9682, 0.6107], ["B", 0.2813, 0.1732, 0.8468], ["B", 0.1077, 0.4057, 0.9089], ["O", 0.3738, 0.364, 0.7247], ["O", 0.2715, 0.2817, 0.8363], ["B", 0.1422, 0.0237, 0.6226], ["B", 0.9015, 0.7808, 0.7312], ["O", 0.7501, 0.4711, 0.7385], ["O", 0.6816, 0.3235, 0.8774], ["B", 0.0031, 0.2737, 0.952], ["B", 0.7414, 0.2566, 0.8895], ["B", 0.708, 0.1391, 0.6824], ["O", 0.2093, 0.5002, 0.8135], ["B", 0.6088, 0.3147, 0.692], ["O", 0.2602, 0.1171, 0.6101], ["O", 0.7551, 0.9569, 0.9035], ["O", 0.0101, 0.3038, 0.9246], ["O", 0.4994, 0.2601, 0.9224], ["Al", 0.2946, 0.3983, 0.9443], ["O", 0.167, 0.9583, 0.9245], ["O", 0.6147, 0.8194, 0.6839], ["Al", 0.9897, 0.7594, 0.8191], ["B", 0.7499, 0.4889, 0.9512], ["O", 0.5391, 0.5188, 0.6072], ["O", 0.1548, 0.4171, 0.6068], ["O", 0.5793, 0.0169, 0.6806], ["B", 0.1738, 0.5426, 0.7909], ["B", 0.9103, 0.5583, 0.6245], ["O", 0.6536, 0.456, 0.6951], ["O", 0.3168, 0.0965, 0.8299], ["O", 0.4612, 0.9762, 0.6113], ["O", 0.7087, 0.2814, 0.6856], ["O", 0.2439, 0.0759, 0.7132], ["O", 0.3779, 0.6342, 0.7298], ["O", 0.5628, 0.7247, 0.9006], ["B", 0.3818, 0.225, 0.938], ["B", 0.8106, 0.1347, 0.6323], ["O", 0.0226, 0.554, 0.9653], ["O", 0.3335, 0.257, 0.7691], ["O", 0.8111, 0.0163, 0.6336], ["O", 0.5524, 0.041, 0.9612], ["O", 0.0107, 0.2576, 0.8449], ["B", 0.2646, 0.0101, 0.808], ["O", 0.3161, 0.9207, 0.6505], ["O", 0.4349, 0.668, 0.6088], ["Al", 0.1598, 0.0789, 0.902], ["O", 0.613, 0.3465, 0.6113], ["O", 0.8787, 0.823, 0.8216], ["O", 0.0334, 0.8833, 0.7259], ["O", 0.8757, 0.6439, 0.6108], ["O", 0.9996, 0.512, 0.6104], ["O", 0.3751, 0.1633, 0.9624], ["O", 0.9712, 0.3749, 0.6995], ["B", 0.3387, 0.3556, 0.7519], ["O", 0.1591, 0.8683, 0.6873], ["O", 0.8814, 0.2018, 0.9646], ["B", 0.3868, 0.1506, 0.716], ["B", 0.5458, 0.6551, 0.6172], ["B", 0.7118, 0.4913, 0.764], ["Al", 0.8848, 0.1514, 0.8194], ["B", 0.9765, 0.3039, 0.868], ["O", 0.1807, 0.3679, 0.7049], ["O", 0.9852, 0.0122, 0.8956], ["O", 0.305, 0.4489, 0.763], ["O", 0.6481, 0.5732, 0.767], ["O", 0.8546, 0.7891, 0.7569], ["O", 0.3265, 0.6336, 0.9622], ["O", 0.052, 0.983, 0.9639], ["O", 0.2671, 0.6333, 0.7717], ["B", 0.3312, 0.9123, 0.6224], ["B", 0.1429, 0.9403, 0.708], ["O", 0.1329, 0.9787, 0.649], ["O", 0.7861, 0.9761, 0.8209], ["O", 0.2417, 0.5003, 0.922], ["O", 0.4421, 0.4509, 0.9629], ["O", 0.6849, 0.773, 0.6092], ["B", 0.3253, 0.6767, 0.7084], ["B", 0.6195, 0.8606, 0.9083], ["O", 0.274, 0.2445, 0.927], ["O", 0.3324, 0.0503, 0.783], ["O", 0.6997, 0.784, 0.7902], ["O", 0.1549, 0.8793, 0.8104], ["O", 0.1164, 0.8039, 0.9629], ["Al", 0.9614, 0.2966, 0.7754], ["Al", 0.8404, 0.8805, 0.6295], ["B", 0.2062, 0.9231, 0.6617], ["O", 0.9389, 0.2568, 0.7421], ["O", 0.7101, 0.2004, 0.9149], ["Al", 0.6309, 0.4109, 0.8994], ["O", 0.691, 0.3504, 0.9644], ["O", 0.0363, 0.2196, 0.796], ["O", 0.9461, 0.5911, 0.8239], ["O", 0.7382, 0.4362, 0.7856], ["Al", 0.165, 0.3296, 0.8213], ["O", 0.76, 0.4863, 0.9243], ["B", 0.1103, 0.9223, 0.9491], ["B", 0.3185, 0.4019, 0.7037], ["B", 0.7303, 0.7141, 0.771], ["O", 0.136, 0.3248, 0.9647], ["Al", 0.8757, 0.4465, 0.8035], ["O", 0.4727, 0.2132, 0.6944], ["Al", 0.888, 0.3777, 0.665], ["B", 0.6525, 0.6756, 0.8929], ["O", 0.649, 0.8857, 0.9642], ["O", 0.0491, 0.4141, 0.6497], ["B", 0.5843, 0.9399, 0.9496], ["O", 0.5474, 0.6372, 0.6496], ["O", 0.7945, 0.1919, 0.6569], ["O", 0.1895, 0.5881, 0.6999], ["O", 0.8343, 0.2637, 0.8032]]}, "structure_after_r2scan": {"lattice_angstrom": [[9.567, 5.524, 0.0], [-9.567, 5.524, 0.0], [0.0, 0.0, 48.919]], "sites_fractional": [["Ga", 0.0018, 0.5006, 0.5716], ["Ga", 0.1732, 0.8314, 0.5732], ["Ga", 0.002, 0.9991, 0.5721], ["Ga", 0.1633, 0.3443, 0.5731], ["Ga", 0.346, 0.6629, 0.5763], ["Ga", 0.3225, 0.1603, 0.5738], ["Ga", 0.5036, 0.4992, 0.5699], ["Ga", 0.6668, 0.8284, 0.5729], ["Ga", 0.494, 0.9966, 0.5746], ["Ga", 0.6597, 0.3321, 0.5752], ["Ga", 0.8393, 0.6632, 0.5742], ["Ga", 0.831, 0.1697, 0.5742], ["N", 0.1758, 0.6644, 0.5611], ["N", 0.3322, 0.0018, 0.5594], ["N", 0.1615, 0.1727, 0.5608], ["N", 0.3367, 0.4984, 0.5594], ["N", 0.5039, 0.8351, 0.5606], ["N", 0.492, 0.3258, 0.5604], ["N", 0.6741, 0.666, 0.5592], ["N", 0.8331, 0.0004, 0.562], ["N", 0.6614, 0.1659, 0.562], ["N", 0.83, 0.4941, 0.5604], ["N", 0.0039, 0.8319, 0.5605], ["N", 0.9941, 0.3316, 0.559], ["Ga", 0.1691, 0.6668, 0.5211], ["Ga", 0.3336, 0.0004, 0.5204], ["Ga", 0.1666, 0.1684, 0.5207], ["Ga", 0.3333, 0.5005, 0.5201], ["Ga", 0.4999, 0.8336, 0.521], ["Ga", 0.4988, 0.3313, 0.5205], ["Ga", 0.6687, 0.6673, 0.52], ["Ga", 0.833, 0.0004, 0.521], ["Ga", 0.6653, 0.1666, 0.5216], ["Ga", 0.8322, 0.4989, 0.5207], ["Ga", 0.0006, 0.8324, 0.5206], ["Ga", 0.9991, 0.3329, 0.52], ["N", 0.0, 0.5, 0.5074], ["N", 0.1667, 0.8333, 0.5074], ["N", 0.0, 0.0, 0.5074], ["N", 0.1667, 0.3333, 0.5074], ["N", 0.3333, 0.6667, 0.5074], ["N", 0.3333, 0.1667, 0.5074], ["N", 0.5, 0.5, 0.5074], ["N", 0.6667, 0.8333, 0.5074], ["N", 0.5, 0.0, 0.5074], ["N", 0.6667, 0.3333, 0.5074], ["N", 0.8333, 0.6667, 0.5074], ["N", 0.8333, 0.1667, 0.5074], ["Ga", 0.0, 0.5, 0.4674], ["Ga", 0.1667, 0.8333, 0.4674], ["Ga", 0.0, 0.0, 0.4674], ["Ga", 0.1667, 0.3333, 0.4674], ["Ga", 0.3333, 0.6667, 0.4674], ["Ga", 0.3333, 0.1667, 0.4674], ["Ga", 0.5, 0.5, 0.4674], ["Ga", 0.6667, 0.8333, 0.4674], ["Ga", 0.5, 0.0, 0.4674], ["Ga", 0.6667, 0.3333, 0.4674], ["Ga", 0.8333, 0.6667, 0.4674], ["Ga", 0.8333, 0.1667, 0.4674], ["N", 0.1667, 0.6667, 0.4543], ["N", 0.3333, 1.0, 0.4543], ["N", 0.1667, 0.1667, 0.4543], ["N", 0.3333, 0.5, 0.4543], ["N", 0.5, 0.8333, 0.4543], ["N", 0.5, 0.3333, 0.4543], ["N", 0.6667, 0.6667, 0.4543], ["N", 0.8333, 1.0, 0.4543], ["N", 0.6667, 0.1667, 0.4543], ["N", 0.8333, 0.5, 0.4543], ["N", 0.0, 0.8333, 0.4543], ["N", 1.0, 0.3333, 0.4543], ["Ga", 0.1667, 0.6667, 0.4143], ["Ga", 0.3333, 1.0, 0.4143], ["Ga", 0.1667, 0.1667, 0.4143], ["Ga", 0.3333, 0.5, 0.4143], ["Ga", 0.5, 0.8333, 0.4143], ["Ga", 0.5, 0.3333, 0.4143], ["Ga", 0.6667, 0.6667, 0.4143], ["Ga", 0.8333, 1.0, 0.4143], ["Ga", 0.6667, 0.1667, 0.4143], ["Ga", 0.8333, 0.5, 0.4143], ["Ga", 0.0, 0.8333, 0.4143], ["Ga", 1.0, 0.3333, 0.4143], ["N", 0.0, 0.5, 0.4012], ["N", 0.1667, 0.8333, 0.4012], ["N", 0.0, 0.0, 0.4012], ["N", 0.1667, 0.3333, 0.4012], ["N", 0.3333, 0.6667, 0.4012], ["N", 0.3333, 0.1667, 0.4012], ["N", 0.5, 0.5, 0.4012], ["N", 0.6667, 0.8333, 0.4012], ["N", 0.5, 0.0, 0.4012], ["N", 0.6667, 0.3333, 0.4012], ["N", 0.8333, 0.6667, 0.4012], ["N", 0.8333, 0.1667, 0.4012], ["Ga", 0.0, 0.5, 0.3612], ["Ga", 0.1667, 0.8333, 0.3612], ["Ga", 0.0, 0.0, 0.3612], ["Ga", 0.1667, 0.3333, 0.3612], ["Ga", 0.3333, 0.6667, 0.3612], ["Ga", 0.3333, 0.1667, 0.3612], ["Ga", 0.5, 0.5, 0.3612], ["Ga", 0.6667, 0.8333, 0.3612], ["Ga", 0.5, 0.0, 0.3612], ["Ga", 0.6667, 0.3333, 0.3612], ["Ga", 0.8333, 0.6667, 0.3612], ["Ga", 0.8333, 0.1667, 0.3612], ["N", 0.1667, 0.6667, 0.3481], ["N", 0.3333, 1.0, 0.3481], ["N", 0.1667, 0.1667, 0.3481], ["N", 0.3333, 0.5, 0.3481], ["N", 0.5, 0.8333, 0.3481], ["N", 0.5, 0.3333, 0.3481], ["N", 0.6667, 0.6667, 0.3481], ["N", 0.8333, 1.0, 0.3481], ["N", 0.6667, 0.1667, 0.3481], ["N", 0.8333, 0.5, 0.3481], ["N", 0.0, 0.8333, 0.3481], ["N", 1.0, 0.3333, 0.3481], ["H", 0.3333, 1.0, 0.3273], ["H", 0.1667, 0.1667, 0.3273], ["H", 0.3333, 0.5, 0.3273], ["H", 0.5, 0.8333, 0.3273], ["H", 0.6667, 0.6667, 0.3273], ["H", 0.6667, 0.1667, 0.3273], ["H", 0.8333, 0.5, 0.3273], ["H", 0.0, 0.8333, 0.3273], ["H", 1.0, 0.3333, 0.3273], ["Ga", 0.0004, 0.5059, 0.0016], ["Ga", 0.161, 0.8312, 0.0023], ["Ga", 0.0044, 0.9957, 0.9992], ["Ga", 0.164, 0.3333, 0.0032], ["Ga", 0.3337, 0.6661, 0.0002], ["Ga", 0.3373, 0.1706, 0.9989], ["Ga", 0.4953, 0.4978, 0.9979], ["Ga", 0.6655, 0.8401, 0.9991], ["Ga", 0.5042, 0.0052, 0.9997], ["Ga", 0.6704, 0.3367, 0.0022], ["Ga", 0.8255, 0.6595, 0.0006], ["Ga", 0.8399, 0.1698, 0.0005], ["N", 0.1706, 0.6704, 0.0138], ["N", 0.3331, 0.0001, 0.0118], ["N", 0.1689, 0.1662, 0.0127], ["N", 0.3321, 0.5005, 0.0136], ["N", 0.497, 0.8358, 0.0129], ["N", 0.502, 0.3354, 0.0132], ["N", 0.6603, 0.669, 0.0116], ["N", 0.8394, 0.0013, 0.0123], ["N", 0.6707, 0.1679, 0.0132], ["N", 0.8344, 0.5002, 0.0151], ["N", 0.9933, 0.8268, 0.014], ["N", 0.0007, 0.3394, 0.0144], ["Ga", 0.1677, 0.667, 0.0535], ["Ga", 0.3339, 0.0005, 0.0527], ["Ga", 0.1672, 0.1659, 0.0529], ["Ga", 0.3341, 0.5006, 0.0532], ["Ga", 0.4995, 0.8336, 0.0528], ["Ga", 0.5, 0.3341, 0.0529], ["Ga", 0.665, 0.6668, 0.0522], ["Ga", 0.8344, 0.9998, 0.0525], ["Ga", 0.6674, 0.1669, 0.0532], ["Ga", 0.8337, 0.5003, 0.0541], ["Ga", 0.9982, 0.8322, 0.0535], ["Ga", 0.9997, 0.3344, 0.0538], ["N", 0.0, 0.5, 0.0662], ["N", 0.1667, 0.8333, 0.0662], ["N", 0.0, 0.0, 0.0662], ["N", 0.1667, 0.3333, 0.0662], ["N", 0.3333, 0.6667, 0.0662], ["N", 0.3333, 0.1667, 0.0662], ["N", 0.5, 0.5, 0.0662], ["N", 0.6667, 0.8333, 0.0662], ["N", 0.5, 0.0, 0.0662], ["N", 0.6667, 0.3333, 0.0662], ["N", 0.8333, 0.6667, 0.0662], ["N", 0.8333, 0.1667, 0.0662], ["Ga", 0.0, 0.5, 0.1062], ["Ga", 0.1667, 0.8333, 0.1062], ["Ga", 0.0, 0.0, 0.1062], ["Ga", 0.1667, 0.3333, 0.1062], ["Ga", 0.3333, 0.6667, 0.1062], ["Ga", 0.3333, 0.1667, 0.1062], ["Ga", 0.5, 0.5, 0.1062], ["Ga", 0.6667, 0.8333, 0.1062], ["Ga", 0.5, 0.0, 0.1062], ["Ga", 0.6667, 0.3333, 0.1062], ["Ga", 0.8333, 0.6667, 0.1062], ["Ga", 0.8333, 0.1667, 0.1062], ["N", 0.1667, 0.6667, 0.1193], ["N", 0.3333, 1.0, 0.1193], ["N", 0.1667, 0.1667, 0.1193], ["N", 0.3333, 0.5, 0.1193], ["N", 0.5, 0.8333, 0.1193], ["N", 0.5, 0.3333, 0.1193], ["N", 0.6667, 0.6667, 0.1193], ["N", 0.8333, 1.0, 0.1193], ["N", 0.6667, 0.1667, 0.1193], ["N", 0.8333, 0.5, 0.1193], ["N", 0.0, 0.8333, 0.1193], ["N", 1.0, 0.3333, 0.1193], ["Ga", 0.1667, 0.6667, 0.1593], ["Ga", 0.3333, 1.0, 0.1593], ["Ga", 0.1667, 0.1667, 0.1593], ["Ga", 0.3333, 0.5, 0.1593], ["Ga", 0.5, 0.8333, 0.1593], ["Ga", 0.5, 0.3333, 0.1593], ["Ga", 0.6667, 0.6667, 0.1593], ["Ga", 0.8333, 1.0, 0.1593], ["Ga", 0.6667, 0.1667, 0.1593], ["Ga", 0.8333, 0.5, 0.1593], ["Ga", 0.0, 0.8333, 0.1593], ["Ga", 1.0, 0.3333, 0.1593], ["N", 0.0, 0.5, 0.1724], ["N", 0.1667, 0.8333, 0.1724], ["N", 0.0, 0.0, 0.1724], ["N", 0.1667, 0.3333, 0.1724], ["N", 0.3333, 0.6667, 0.1724], ["N", 0.3333, 0.1667, 0.1724], ["N", 0.5, 0.5, 0.1724], ["N", 0.6667, 0.8333, 0.1724], ["N", 0.5, 0.0, 0.1724], ["N", 0.6667, 0.3333, 0.1724], ["N", 0.8333, 0.6667, 0.1724], ["N", 0.8333, 0.1667, 0.1724], ["Ga", 0.0, 0.5, 0.2124], ["Ga", 0.1667, 0.8333, 0.2124], ["Ga", 0.0, 0.0, 0.2124], ["Ga", 0.1667, 0.3333, 0.2124], ["Ga", 0.3333, 0.6667, 0.2124], ["Ga", 0.3333, 0.1667, 0.2124], ["Ga", 0.5, 0.5, 0.2124], ["Ga", 0.6667, 0.8333, 0.2124], ["Ga", 0.5, 0.0, 0.2124], ["Ga", 0.6667, 0.3333, 0.2124], ["Ga", 0.8333, 0.6667, 0.2124], ["Ga", 0.8333, 0.1667, 0.2124], ["N", 0.1667, 0.6667, 0.2255], ["N", 0.3333, 1.0, 0.2255], ["N", 0.1667, 0.1667, 0.2255], ["N", 0.3333, 0.5, 0.2255], ["N", 0.5, 0.8333, 0.2255], ["N", 0.5, 0.3333, 0.2255], ["N", 0.6667, 0.6667, 0.2255], ["N", 0.8333, 1.0, 0.2255], ["N", 0.6667, 0.1667, 0.2255], ["N", 0.8333, 0.5, 0.2255], ["N", 0.0, 0.8333, 0.2255], ["N", 1.0, 0.3333, 0.2255], ["H", 0.3333, 1.0, 0.2463], ["H", 0.1667, 0.1667, 0.2463], ["H", 0.3333, 0.5, 0.2463], ["H", 0.5, 0.8333, 0.2463], ["H", 0.6667, 0.6667, 0.2463], ["H", 0.6667, 0.1667, 0.2463], ["H", 0.8333, 0.5, 0.2463], ["H", 0.0, 0.8333, 0.2463], ["H", 1.0, 0.3333, 0.2463], ["O", 0.7853, 0.6046, 0.9654], ["O", 0.2672, 0.1303, 0.8742], ["O", 0.5234, 0.4165, 0.6495], ["B", 0.7727, 0.5662, 0.7175], ["B", 0.146, 0.4745, 0.7033], ["O", 0.0897, 0.4271, 0.8837], ["B", 0.6657, 0.7707, 0.6665], ["O", 0.8838, 0.5276, 0.6507], ["O", 0.424, 0.4905, 0.6845], ["B", 0.3428, 0.5982, 0.7589], ["O", 0.841, 0.2192, 0.6102], ["O", 0.2064, 0.8365, 0.6096], ["O", 0.0517, 0.4945, 0.7859], ["O", 0.8523, 0.7076, 0.7151], ["O", 0.7889, 0.7638, 0.8897], ["O", 0.4241, 0.8326, 0.702], ["O", 0.186, 0.6809, 0.9311], ["B", 0.57, 0.4298, 0.6227], ["B", 0.1013, 0.6745, 0.9523], ["B", 0.369, 0.1609, 0.766], ["B", 0.9215, 0.2748, 0.718], ["B", 0.0799, 0.4579, 0.6229], ["O", 0.8452, 0.2546, 0.8735], ["O", 0.4462, 0.1695, 0.7433], ["O", 0.7942, 0.7994, 0.6609], ["O", 0.8146, 0.162, 0.7069], ["B", 0.4988, 0.5116, 0.6618], ["O", 0.5447, 0.904, 0.9232], ["B", 0.2602, 0.619, 0.9392], ["Al", 0.6108, 0.2024, 0.9405], ["B", 0.809, 0.8727, 0.8136], ["B", 0.8483, 0.9064, 0.895], ["O", 0.5849, 0.5311, 0.8891], ["B", 0.5513, 0.9057, 0.6893], ["O", 0.0093, 0.9742, 0.6108], ["B", 0.2913, 0.1806, 0.8481], ["B", 0.1099, 0.4101, 0.9097], ["O", 0.3962, 0.3885, 0.7282], ["O", 0.2831, 0.2956, 0.8412], ["B", 0.146, 0.0302, 0.6228], ["B", 0.9334, 0.8061, 0.7343], ["O", 0.7809, 0.4976, 0.7404], ["O", 0.6751, 0.3203, 0.8769], ["B", 0.0044, 0.2695, 0.9518], ["B", 0.7408, 0.2593, 0.889], ["B", 0.7318, 0.163, 0.6842], ["O", 0.227, 0.5161, 0.8175], ["B", 0.6381, 0.3436, 0.6945], ["O", 0.2637, 0.1225, 0.61], ["O", 0.7581, 0.953, 0.9032], ["O", 0.0145, 0.2996, 0.9242], ["O", 0.4977, 0.2556, 0.9225], ["Al", 0.2933, 0.3921, 0.944], ["O", 0.1665, 0.9535, 0.9245], ["O", 0.6204, 0.8329, 0.6837], ["Al", 0.0011, 0.7623, 0.8235], ["B", 0.749, 0.4879, 0.9508], ["O", 0.5469, 0.527, 0.6078], ["O", 0.1607, 0.4348, 0.6052], ["O", 0.6022, 0.0412, 0.6827], ["B", 0.1928, 0.5602, 0.7949], ["B", 0.9168, 0.5701, 0.6249], ["O", 0.6859, 0.4856, 0.6972], ["O", 0.329, 0.1182, 0.8282], ["O", 0.4607, 0.9777, 0.6112], ["O", 0.7349, 0.3065, 0.6874], ["O", 0.2666, 0.1032, 0.7105], ["O", 0.4009, 0.6614, 0.7345], ["O", 0.5603, 0.7232, 0.9004], ["B", 0.3798, 0.2198, 0.9379], ["B", 0.8251, 0.1487, 0.6338], ["O", 0.022, 0.5514, 0.9648], ["O", 0.3436, 0.27, 0.7714], ["O", 0.8237, 0.0292, 0.6361], ["O", 0.5536, 0.0405, 0.961], ["O", 0.0237, 0.2717, 0.847], ["B", 0.2678, 0.0169, 0.8088], ["O", 0.3191, 0.9277, 0.6509], ["O", 0.4416, 0.6733, 0.6084], ["Al", 0.1588, 0.0706, 0.9014], ["O", 0.6219, 0.3559, 0.6115], ["O", 0.8849, 0.819, 0.8247], ["O", 0.0621, 0.9162, 0.7288], ["O", 0.8764, 0.6502, 0.6108], ["O", 0.0021, 0.5211, 0.6103], ["O", 0.3728, 0.1599, 0.9625], ["O", 0.9979, 0.4, 0.7009], ["B", 0.3578, 0.376, 0.7552], ["O", 0.1666, 0.8849, 0.6885], ["O", 0.8817, 0.1989, 0.964], ["B", 0.4062, 0.1739, 0.717], ["B", 0.553, 0.6636, 0.6177], ["B", 0.7386, 0.5115, 0.7659], ["Al", 0.9022, 0.1631, 0.821], ["B", 0.9813, 0.3172, 0.8689], ["O", 0.2075, 0.3959, 0.707], ["O", 0.9853, 0.9999, 0.8938], ["O", 0.3287, 0.4717, 0.7668], ["O", 0.6743, 0.5927, 0.7694], ["O", 0.8874, 0.8045, 0.7605], ["O", 0.332, 0.6435, 0.9624], ["O", 0.0511, 0.9811, 0.9636], ["O", 0.2872, 0.6537, 0.7762], ["B", 0.3319, 0.9162, 0.6228], ["B", 0.163, 0.9656, 0.709], ["O", 0.1367, 0.9865, 0.6493], ["O", 0.8116, 0.9884, 0.8242], ["O", 0.2433, 0.5007, 0.9231], ["O", 0.4407, 0.4494, 0.9627], ["O", 0.6919, 0.784, 0.6097], ["B", 0.3489, 0.7056, 0.7135], ["B", 0.6215, 0.8594, 0.9081], ["O", 0.2727, 0.2394, 0.9266], ["O", 0.3192, 0.0478, 0.7824], ["O", 0.7252, 0.8066, 0.7912], ["O", 0.164, 0.8858, 0.8147], ["O", 0.1152, 0.8013, 0.9631], ["Al", 0.983, 0.313, 0.7775], ["Al", 0.8472, 0.8907, 0.6304], ["B", 0.2113, 0.9338, 0.6625], ["O", 0.9655, 0.2835, 0.7437], ["O", 0.7129, 0.2025, 0.9144], ["Al", 0.6246, 0.4072, 0.8991], ["O", 0.6921, 0.3498, 0.9641], ["O", 0.0574, 0.2365, 0.7984], ["O", 0.9597, 0.5944, 0.8284], ["O", 0.7612, 0.4516, 0.7873], ["Al", 0.1818, 0.3449, 0.8245], ["O", 0.7544, 0.484, 0.9239], ["B", 0.1096, 0.9195, 0.9491], ["B", 0.3442, 0.4258, 0.7066], ["B", 0.7587, 0.7328, 0.7734], ["O", 0.1364, 0.3211, 0.9647], ["Al", 0.8917, 0.4557, 0.8064], ["O", 0.5022, 0.2451, 0.6973], ["Al", 0.9098, 0.4003, 0.6664], ["B", 0.6462, 0.6701, 0.8925], ["O", 0.6498, 0.8842, 0.9638], ["O", 0.0677, 0.4365, 0.6496], ["B", 0.5862, 0.9399, 0.9494], ["O", 0.5547, 0.6486, 0.65], ["O", 0.8156, 0.2137, 0.6579], ["O", 0.2144, 0.6156, 0.7041], ["O", 0.8505, 0.2732, 0.8044]]}, "definitions": "The barrier for holes is the channel's valence edge less the insulator's, and that for electrons is the insulator's conduction edge less the channel's. By our own rule, the glass's valence edge passes over one filled level for every 20 anions, which in oxides usually puts it 0.2 to 0.7 eV under the highest, and with nitrogen can put it further. Its conduction edge passes over up to as many empty levels that are spread over fewer than ten atoms.", "run_times": ["r²SCAN and HSE06 on the channel's crystal (4 atoms): 11 s on 16 vCPUs (Intel Xeon).", "melt, quench and vibrations of the glass with PET-MAD, 6 runs (125 atoms): 2,141 to 2,921 s each on 4 vCPUs (AMD EPYC).", "r²SCAN relaxation of the glass in the DFT code, 6 runs (125 atoms): 354 to 1,582 s each on 16 vCPUs (AMD EPYC, Intel Xeon).", "levels of the glass in the DFT code, once with HSE06 and twice with dielectric-dependent PBE0, 6 runs (125 atoms): 179 to 398 s each on 16 vCPUs (AMD EPYC, Intel Xeon).", "melt and quench of the insulator on the channel with PET-MAD, 10 runs (312 atoms): 1,239 to 1,897 s each on 16 vCPUs (AMD EPYC).", "r²SCAN relaxation of the stack in the DFT code, 10 runs (402 atoms): 391 to 921 s each on 16 vCPUs (AMD EPYC)."]}